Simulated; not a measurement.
{"formula": "ScAg2In4", "space_group": "P4/mmm", "property": "optical response and colour of a metal", "method": {"name": "r²SCAN", "program": "dft", "known_error": "In our tests on 21 metals, its reflectance near 633 nm missed the measured one by 4 percentage points in the median, but by 19 to 28 in copper, TiN and AuAl₂, and in an earlier test by 38 in VN."}, "notes": ["The spectrum is that of independent particles, without local fields or spin–orbit coupling. The free electrons' damping isn't calculated, but taken as 0.1 eV. The transitions between bands are smeared by 0.1 eV, and their lifetimes, which would smooth peaks and dips, are left out.", "A reflectance is a flat surface's at normal incidence, and the colour is that of its mirror reflection in daylight. They and ε are means over polarisations. The film is free-standing and has that mean ε, and the sunlight is AM1.5G. The sphere is far smaller than the wavelength, and a value for a range is a mean over photon energy. The dip is the lowest clear local minimum from 390 to 750 nm, and its place is only rough.", "r²SCAN puts the filled d bands of Ag too high, so any transitions from them begin too low, in a true metal by some tenths of an eV.", "The lowest plasmon is taken as the first energy at which ε₁ rises through zero with an ε₂ under 2, or under 5 if that zero is sharp. The strongest peak of energy loss can lie far higher. Over 8 eV ε₁ often grazes zero, so the plasmon can be many eV wide, and another zero could have counted. Its energy hasn't been tested against measurement."], "structure": {"cell": {"a": 4.662, "c": 7.107}, "sites": [["Sc", "1a", 0, 0, 0], ["Ag", "1b", 0, 0, 0.5], ["Ag", "1c", 0.5, 0.5, 0], ["In", "4i", 0, 0.5, 0.271]], "relaxed_in": "r²SCAN", "starting_structure": "a calculated one from the Alexandria database"}, "values": {"unscreened_plasma_energy_of_free_electrons_eV": 5.13, "least_unscreened_plasma_energy_over_polarisations_eV": 4.73, "polarisation_of_plasmon_and_onset": "across c", "lowest_plasmon_eV": 11.68, "interband_onset_eV": null, "reflectance_percent": {"450 nm": 60, "550 nm": 61, "633 nm": 62, "650 nm": 63}, "permittivity_at_633_nm": {"ε1": -5.6, "ε2": 25}, "dip_in_reflectance": {"wavelength_nm": 480, "reflectance_percent": 58}, "interband_ε2": {"0.5 eV": 32, "0.75 eV": 27, "1 eV": 35, "1.25 eV": 32, "1.5 eV": 32, "2 eV": 24, "3 eV": 17, "5 eV": 4.4}, "plasmonic_quality_−ε1/ε2_at_633_nm": 0.23, "colour_CIELAB": {"L*": 82, "a*": 1, "b*": 1, "C*": 1}, "sunlight_absorbed_by_an_opaque_piece_percent": 37, "daylight_through_a_10_nm_film_percent": 19, "width_of_hyperbolic_range_eV": 0.0, "absorption_of_a_small_sphere_in_water_um2_per_um3": {"400 to 700 nm": 13, "700 to 1350 nm": 4.1}, "mean_interband_ε2_from_800_to_2500_nm": 31}, "ground_state": {"method": "r²SCAN", "program": "dft", "energy_above_hull_meV_per_atom": 21, "magnetic_order": "none"}, "notes_on_the_results": {"notes": ["The free electrons' plasma energy is 5.13 eV (5.3 across c and 4.7 along c). The plasmon is given for light polarised across c, where the crystal conducts best. With the transitions between bands, the lowest plasmon lies at 11.68 eV, where that polarisation's ε₁ rises through zero and ε₂, with the free electrons' part, is 0.67.", "Up to 8 eV, the mean ε₂ of the transitions between bands has a local peak of 37 at 1.1 eV. For light polarised across c, the ε₂ of the transitions between bands is already over 1 at 0.3 eV, the lowest energy that is looked at, so no onset is given. A clear window, in which it stays under 1 just above the plasmon, is looked for only where the plasmon lies under 5 eV.", "The absorption of a small sphere of it in water has no strong, clear peak between 0.5 and 5 eV, but rises to 97 μm² per μm³ by 5 eV. The sphere's plasmon needs ε₁ near −3.5 and a small ε₂.", "From 0.85 eV to 1.71 eV, ε₁ is negative for one polarisation and positive for another. But to count as hyperbolic it has to be larger in size than ε₂ in both, and no such range is 0.05 eV wide. Within that stretch it comes nearest at 1.28 eV, where ε is −12 + 34i across c and 14 + 29i along c."]}, "run_times": {"this_property": ["r²SCAN single point with independent-particle optics (7 atoms, 384 k-points, 50 empty bands, k·p interpolation between the k-points): 10 min on 4 vCPUs (AMD EPYC)."]}}